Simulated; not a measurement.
{"title": "Diffusion of H through TiC, as an interstitial", "series": ["H in conducting carbides, between the sites", "Light impurities in TiC, between the sites"], "method": "Plane-wave PAW DFT in VASP 6.6.1, in a neutral periodic cell of the ideal crystal, of fixed size, with no spin–orbit coupling. The supercells have no spin, though PBEsol tested the guest's main structures for a moment. The learned potentials PET-OMat-S 1.0 and PET-MAD-S 1.6 proposed structures and shaped the optimiser's steps, and give none of the values. r²SCAN relaxed them with quicker settings: a coarse 2×2×2 k-mesh, a smearing of 0.2 eV, a cutoff of 400 eV, and softer PAW datasets, some with fewer semicore shells. Those also gave the guest's force constants, by central differences with the host held still. Its final energies are single points at 500 eV, with the recommended or harder datasets, on a 5×5×5 mesh in the coarse mesh's density (Harris's energy), extrapolated from a smearing of 0.1 eV to none. For those each structure was given any symmetry that it had within 0.1 Å, and stretched to those datasets' lattice, which was relaxed at 800 eV. r²SCAN+rVV10, PBEsol and RPBE gave single points at those structures on the coarse mesh, stretched to each one's own lattice (for r²SCAN+rVV10 only to first order, by the pressure), and take r²SCAN's correction for the mesh and its force constants. Each relaxed its own gases and elements.", "search": "Between them the potentials found 14 forms and tried 99 paths. r²SCAN's runs on those that could matter numbered 7 for single points, 1 for relaxations and 2 for searches for saddles. Each new saddle that converged was followed down to its ends. Twenty random cases were searched again, harder and from another seed but with the same potentials. They gave no path that was over 0.02 eV (1%) lower. The guest may push out a host atom that stays near, but the crystal has no other defect. In a real film, grain boundaries are often much faster than the lattice.", "definitions": "A migration barrier is the highest saddle of the lowest path found on which the guest can travel without end in those directions, over its lowest form. Directions are on the conventional cell's three axes. The diffusivity is a lone interstitial's, from harmonic transition-state theory for each hop found, summed over the crystal's network of them. It counts only the guest's own vibrations, and leaves out the host's, tunnelling, recrossing, expansion, melting and changes of phase. The theory fails where a barrier is under a few kT, and an error of 0.1 eV is 0.75 decades at 400 °C. The activation energy and D₀ are those of the tangent to ln D against 1/kT. The permeability is the interstitials' steady flux times a film's thickness, with 1 bar of each named gas on one side and no guest on the other. It assumes a dilute solution, surfaces in equilibrium with the gases, and that no compound of the guest forms, so under a reactive gas it's only a coefficient, to be scaled down to the guest's real activity. A relaxation volume is the defect's swelling of the crystal at a fixed shape: the rise in the cell's pressure times its volume, over the bulk modulus for an even scaling of the perfect crystal. A free crystal's can differ much where the crystal is anisotropic or its atoms shift under pressure, and a small one even in sign. The strain energy is roughly what the even swelling would release, and hasn't been taken off.", "known_errors": "The main method was set against measurements of hydrogen in compounds: 1 of its activation energies was off by 22% (0.10 eV too high). That had too few cases for a verdict. Any other quantity here is unchecked. In tests, a still finer mesh moved barriers by up to 0.04 eV (3%) in eight cases, harder datasets at 600 eV by up to 0.01 eV (1%) in six, and a self-consistent density by as much in five. The fine mesh's own correction can be 0.2 eV (about 10%), so the path that the coarse one chose may not be quite the lowest. The cell's size wasn't tested. Relaxation volumes come from the coarse mesh, and were up to 12% off for five interstitials, and probably about 20% for copper's vacancy, though one doubtful test gave 50%. A hop that seemed to lie well under the highest had only one single point, which can miss its top.", "host": {"name": "TiC", "structure": "rock salt", "space_group": "Fm-3m (225)", "r²SCAN lattice constants, Å": [4.333, 4.333, 4.333], "r²SCAN bulk modulus, under a uniform stretch with no relaxation, GPa": 262, "supercell": "128 sites, about 12 Å or more from their images", "formation energy, eV per atom": {"r²SCAN": -1.03, "r²SCAN+rVV10": -1.05, "PBEsol": -0.92, "RPBE": -0.87}, "r²SCAN mean Bader charges, e": {"Ti": 1.76, "C": -1.76}}, "traps": "In r²SCAN, the C vacancy binds this guest by 1.94 eV. In r²SCAN, the Ti vacancy binds this guest by 1.79 eV. That vacancy isn't a plain one: when alone a host atom leaves its site, and with the guest a host atom leaves its site. With vacancies in equilibrium, r²SCAN has at most about 10^-9 of the guests as interstitials at 400 °C. So a measured diffusivity would be that much lower, unless the guest moves faster with vacancies, which wasn't calculated. Such traps lower the effective diffusivity, but not the steady permeation by interstitials.", "values": {"migration barrier in all three dimensions, eV": {"static": {"r²SCAN": 0.59, "r²SCAN+rVV10": 0.56, "PBEsol": 0.34, "RPBE": 0.5}, "with zero-point energies": {"r²SCAN": 0.38, "r²SCAN+rVV10": 0.35, "PBEsol": 0.13, "RPBE": 0.29}}, "agreement": "r²SCAN, r²SCAN+rVV10, PBEsol and RPBE put the lowest static barrier from 0.34 to 0.59 eV, a spread of 42% of r²SCAN's value. Only r²SCAN is at its own minimum and saddle, which may explain part of that.", "diffusivity": {"log₁₀ D, with D in m²/s": {"100 °C": {"r²SCAN": -12.3, "r²SCAN+rVV10": -11.9, "PBEsol": -8.9, "RPBE": -11.1}, "400 °C": {"r²SCAN": -9.6, "r²SCAN+rVV10": -9.5, "PBEsol": -7.8, "RPBE": -9.0}, "800 °C": {"r²SCAN": -8.3, "r²SCAN+rVV10": -8.2, "PBEsol": -7.2, "RPBE": -7.9}}, "activation energy at 400 °C, eV": {"r²SCAN": 0.46, "r²SCAN+rVV10": 0.43, "PBEsol": 0.21, "RPBE": 0.37}, "log₁₀ D₀ at 400 °C, with D₀ in m²/s": {"r²SCAN": -6.2, "r²SCAN+rVV10": -6.2, "PBEsol": -6.2, "RPBE": -6.2}}, "r²SCAN's diffusivity of deuterium over that of H": {"100 °C": 0.16, "400 °C": 0.39, "800 °C": 0.55}, "log₁₀ of the permeability, in atoms m⁻¹ s⁻¹": {"under H₂": {"100 °C": {"r²SCAN": -0.6, "r²SCAN+rVV10": 0.1, "PBEsol": 4.5, "RPBE": -1.1}, "400 °C": {"r²SCAN": 8.4, "r²SCAN+rVV10": 8.7, "PBEsol": 11.2, "RPBE": 8.1}, "800 °C": {"r²SCAN": 12.6, "r²SCAN+rVV10": 12.8, "PBEsol": 14.3, "RPBE": 12.4}}}}, "the lowest form, in r²SCAN": {"form": "The guest lies 1.09 Å from the nearest site, which is one of C.", "guest's nearest atoms' distances, Å": {"C": [1.14]}, "guest's Bader charge, e": -0.19, "guest's Bader volume, Å³": 2.6, "quanta of the guest's vibrations, meV": [164, 164, 284], "relaxation volume, Å³": 2.3, "strain energy of the fixed cell, eV": 0.0, "atoms around the guest (x y z from it, Å)": "C -0.66 0.66 -0.66; Ti -0.66 -1.62 -0.66; Ti -0.66 0.66 1.62; Ti 1.62 0.66 -0.66; C 1.54 0.63 1.54; C 1.54 -1.54 -0.63; C -0.63 -1.54 1.54; Ti 1.54 -1.54 1.54; Ti -2.81 0.62 -0.62; Ti -0.62 0.62 -2.81; Ti -0.62 2.81 -0.62; C -0.63 2.80 1.55; C -0.63 -1.55 -2.80; C 1.55 2.80 -0.63; C 1.55 0.63 -2.80; C -2.80 -1.55 -0.63; C -2.80 0.63 1.55"}, "the highest saddle for travel in all three dimensions, in r²SCAN": {"on a hop in which": "the guest moves 1.29 Å", "form": "The guest lies 1.88 Å from the nearest site, which is one of Ti.", "guest's nearest atoms' distances, Å": {"C": [1.89, 1.89, 1.89, 1.89], "Ti": [1.92, 1.92, 1.92, 1.92]}, "guest's Bader charge, e": -0.1, "guest's Bader volume, Å³": 2.6, "quanta of the guest's vibrations across the path, meV": [96, 96], "relaxation volume, Å³": 1.2, "strain energy of the fixed cell, eV": 0.0, "atoms around the guest (x y z from it, Å)": "C -1.09 1.09 -1.09; C 1.09 1.09 1.09; C 1.09 -1.09 -1.09; C -1.09 -1.09 1.09; Ti -1.11 -1.11 -1.11; Ti -1.11 1.11 1.11; Ti 1.11 -1.11 1.11; Ti 1.11 1.11 -1.11"}, "path": {"about": "These hops can be repeated without end, with any steps between forms that differ by under 0.35 Å, which are taken to have no barrier and aren't listed. Energies here are r²SCAN's with the quicker settings, which can be 0.1 eV or more off, over form A, which is the lowest. A form with no energy wasn't fully relaxed in DFT, and its shape may be a learned potential's.", "forms": {"A": {"energy, eV": 0.0, "form": "The guest lies 1.09 Å from the nearest site, which is one of C.", "guest's nearest atoms' distances, Å": {"C": [1.14]}}}, "hops": [{"from": "A", "to": "A", "top, eV": null, "note": "No saddle was shown to join these forms. The path is a learned potential's or a straight one, which DFT checked only by single points."}, {"from": "A", "to": "A", "in which": "the guest moves 1.29 Å", "top, eV": 0.58}]}, "run_times": ["a perfect crystal, relaxed in r²SCAN in VASP, 4 runs (2 atoms): 58 to 251 s each on 32 vCPUs (AMD EPYC).", "a perfect crystal, relaxed in PBEsol in VASP, 3 runs (2 atoms): 49 to 151 s each on 32 vCPUs (AMD EPYC, Intel Xeon).", "a perfect crystal, relaxed in RPBE in VASP, 3 runs (2 atoms): 35 to 138 s each on 32 vCPUs (AMD EPYC, Intel Xeon).", "a perfect crystal, relaxed in r²SCAN+rVV10 in VASP, 3 runs (2 atoms): 68 to 262 s each on 32 vCPUs (AMD EPYC, Intel Xeon).", "a reference gas, relaxed in r²SCAN in VASP, with its vibrations (2 atoms): 197 s on 16 vCPUs (AMD EPYC).", "a reference gas, relaxed in PBEsol in VASP, with its vibrations (2 atoms): 195 s on 16 vCPUs (AMD EPYC).", "a reference gas, relaxed in RPBE in VASP, with its vibrations (2 atoms): 90 s on 16 vCPUs (AMD EPYC).", "a reference gas, relaxed in r²SCAN+rVV10 in VASP, with its vibrations (2 atoms): 550 s on 16 vCPUs (AMD EPYC).", "single points in r²SCAN and r²SCAN+rVV10 in VASP, with Bader charges by critic2, and r²SCAN's levels on the fine mesh, 3 runs (128 to 129 atoms): 2,370 to 4,388 s each on 32 vCPUs (AMD EPYC, Intel Xeon).", "a PBEsol single point in VASP, on the coarse mesh, 3 runs (128 to 129 atoms): 872 to 1,112 s each on 16 vCPUs (AMD EPYC).", "a RPBE single point in VASP, on the coarse mesh, 3 runs (128 to 129 atoms): 947 to 1,207 s each on 16 vCPUs (AMD EPYC, Intel Xeon).", "a search for forms and paths with the learned potential PET-OMat-S 1.0, which only proposes structures (129 atoms): 1,430 s on 8 vCPUs (AMD EPYC).", "a search for forms and paths with the learned potential PET-MAD-S 1.6, which only proposes structures (129 atoms): 1,219 s on 8 vCPUs (AMD EPYC).", "the choice of the next runs, with any further paths from the learned potential PET-OMat-S 1.0, 4 runs: 2 to 3 s each on 4 vCPUs (AMD EPYC, Intel Xeon).", "a r²SCAN single point in VASP, to screen a proposed structure, 7 runs (129 atoms): 509 to 1,391 s each on 16 vCPUs (AMD EPYC, Intel Xeon).", "a r²SCAN relaxation in VASP, with the guest's force constants (129 atoms): 1,918 s on 32 vCPUs (AMD EPYC).", "a r²SCAN search for a saddle in VASP, with the guest's force constants and a descent to its ends, 2 runs (129 atoms): 3,074 to 3,284 s each on 32 vCPUs (AMD EPYC, Intel Xeon).", "PBEsol single points in VASP, with and without spin, 2 runs (129 atoms): 1,339 to 1,756 s each on 16 vCPUs (AMD EPYC)."]}